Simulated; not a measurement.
{"formula": "C6H4N10S2Zn", "space_group": "C2/c", "property": "refractive index and optical absorption", "method": {"name": "r²SCAN+rVV10 by independent particles, moved to HSE06's gap, without excitons, local fields, phonons or spin–orbit coupling", "program": "dft", "known_error": "In our tests on 54 crystals with direct gaps over 1.2 eV, it missed the refractive index measured below the gap by 3% on average, while Abbe numbers were about a quarter too high, and absorption near the edge was often only half the measured."}, "notes": ["Local fields would lower the index and the absorption most for light polarised perpendicular to its chains.", "The onsets share the error of HSE06's gap. In our tests on 150 semiconductors to which it gave 1 to 4 eV, HSE06 missed the measured gap by 0.3 eV on average, and was up to about 1 eV too narrow in ionic ones.", "Coordinates of k are in the reciprocal axes of the conventional cell.", "The remaining notes are on the crystal's structure and ground state.", "The gap in r²SCAN+rVV10 is typically 20 to 30% too narrow, by our tests."], "values": {"refractive_index_at_long_wavelengths": 1.88, "electronic_permittivity": 3.54, "refractive_index_at_589_nm": 1.97, "refractive_index_at_589_nm_by_polarisation": {"perpendicular to the bc plane": 1.79, "along b": 1.93, "along c": 2.16}, "birefringence_at_long_wavelengths": 0.379, "birefringence_at_589_nm": 0.373, "abbe_number": null, "onset_of_direct_absorption_at_1_per_μm_eV": 2.62, "onset_above_band_gap_eV": 0.22, "onset_of_direct_absorption_at_10_per_μm_eV": 2.77, "direct_absorption_at_589_nm_per_μm": 0, "efficiency_of_an_ideal_solar_cell_0.5_μm_thick_by_direct_absorption_percent": 7.1}, "structure": {"cell": {"a": 11.827, "b": 5.728, "c": 17.767, "beta": 106.96}, "sites": [["Zn", "4e", 0, 0.2337, 0.25], ["C", "8f", 0.0428, 0.0763, 0.6201], ["C", "8f", 0.1518, 0.5098, 0.8852], ["C", "8f", 0.2268, 0.2239, 0.8329], ["N", "8f", 0.0213, 0.0634, 0.1627], ["N", "8f", 0.126, 0.4579, 0.3094], ["N", "8f", 0.1735, 0.3625, 0.7758], ["N", "8f", 0.2158, 0.3089, 0.9027], ["N", "8f", 0.2403, 0.3061, 0.0274], ["H", "8f", 0.1265, 0.3807, 0.4269], ["H", "8f", 0.2255, 0.4346, 0.1711], ["S", "8f", 0.0701, 0.2688, 0.5619]], "relaxed_in": "r²SCAN+rVV10", "starting_structure": "a measured one from the Crystallography Open Database"}, "ground_state": {"method": "r²SCAN+rVV10", "program": "dft", "energy_above_hull_meV_per_atom": 388, "magnetic_order": "none"}, "notes_on_the_results": {"notes": ["Every transition is moved up by 0.90 eV, which makes the least direct gap 2.55 eV, as in HSE06. The band gap in HSE06 is 2.40 eV, and without phonons nothing is absorbed between the two.", "The transition across r²SCAN+rVV10's least direct gap, at the zone-boundary point k = (1, 0, 0), is forbidden or nearly so: its Kane energy 2|p|²/m is under 0.01 eV. The first transition at that point whose mean Kane energy is 1 eV or more lies 1.95 eV higher.", "The polarisations' onsets lie close together: their spread, from where one reaches 1 per μm to where all do, is 0.05 eV.", "Up to 10 eV, the mean ε₂, smoothed, has peaks of 0.89 at 2.8 eV, 4.7 at 4.7 eV, 5.7 at 6.4 eV and 3.6 at 7.5 eV.", "The mean index rises by 0.1489 from 656 to 486 nm, for an Abbe number of 6.5, which doesn't count, since the crystal absorbs at or near those wavelengths.", "Sunlight (AM1.5G) offers 7.6 mA/cm² above the band gap of 2.40 eV, of which a film 500 nm thick on a mirror, with no reflection at its front, absorbs 3.7 by direct transitions. With only the radiative loss of a perfect absorber with that gap, a film's efficiency would be 7.1%."]}, "run_times": {"this_property": ["HSE06 single point with band energies (46 atoms, 15 k-points, bands at 7 k-points): 54 s on 16 vCPUs (AMD EPYC).", "r²SCAN+rVV10 single point with independent-particle optics, 2 runs (46 atoms, 36 k-points): 30 s (1 k-point for the optics, 63 empty bands) and 4.0 min (128 empty bands) on 16 vCPUs (AMD EPYC).", "Together these used 86 vCPU-minutes."]}}